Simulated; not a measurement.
{"formula": "SrThBr6", "space_group": "Pmma", "property": "band gap under pressure", "method": {"name": "r²SCAN+rVV10, from cells of slightly less and more volume with the shape and atoms relaxed, at 0 K", "program": "dft", "known_error": "In our tests of r²SCAN on nine mostly stiff crystals without moments, the gap's dE/d ln V was on average 1.0 eV from the measured one and its dE/dP 7 meV per GPa, though a soft crystal's error per GPa can be many times that."}, "notes": ["Its molecules, chains or layers are only weakly bound to one another, so the modulus, and any slope per GPa, is rough.", "The slopes leave out spin–orbit coupling, which can change them.", "The remaining notes are on the crystal's structure and ground state.", "The gap of a halide in r²SCAN+rVV10 is typically 25 to 35% too narrow, by our tests.", "With spin–orbit coupling a gap in r²SCAN+rVV10 is usually too narrow, so it needn't be nearer the real one than the gap without."], "caution": "Some of these results are doubtful; see the notes after them.", "structure": {"cell": {"a": 9.215, "b": 4.387, "c": 11.785}, "sites": [["Sr", "2e", 0.25, 0, 0.2379], ["Th", "2f", 0.25, 0.5, 0.7657], ["Br", "2e", 0.25, 0, 0.592], ["Br", "2f", 0.25, 0.5, 0.0487], ["Br", "4i", 0.0672, 0, 0.8638], ["Br", "4j", 0.0491, 0.5, 0.3483]], "relaxed_in": "r²SCAN+rVV10", "starting_structure": "a calculated one from the Materials Project"}, "values": {"gap_slope_with_pressure_meV_per_GPa": 38.7, "gap_slope_with_log_volume_eV": -1.02, "least_direct_gap_slope_with_log_volume_eV": -0.7, "hydrostatic_bulk_modulus_GPa": 26.2}, "ground_state": {"method": "r²SCAN+rVV10", "program": "dft", "energy_above_hull_meV_per_atom": 32, "band_gap_eV": 2.86, "band_gap_with_spin_orbit_eV": 2.69, "magnetic_order": "none"}, "notes_on_the_results": {"notes": ["With 2% less and more volume (steps of 0.02 in ln V), and the shape and atoms relaxed, the pressure changes by +0.59 and −0.46 GPa, which is a bulk modulus of 26.2 GPa. Each 1% of volume changes a by 0.23%, b by 0.06% and c by 0.71%.", "The r²SCAN+rVV10 gap changes by +23 meV when squeezed and by −18 meV when stretched, so dE/d ln V is −1.02 eV and dE/dP is 38.7 meV per GPa.", "The least direct gap changes by +16 meV when squeezed and by −12 meV when stretched, so its dE/d ln V is −0.70 eV and its dE/dP is 26.5 meV per GPa.", "A slope of under 1 eV in the volume is within the method's error, so even its sign is unsure."]}, "run_times": {"this_property": ["r²SCAN+rVV10 relaxation in a fixed cell, 6 runs (16 atoms, 84 k-points): from 7 s (1 step) to 36 s (6 steps) on 16 vCPUs (AMD EPYC), summing to 2.1 min.", "r²SCAN+rVV10 single point with band energies, 3 runs (16 atoms, bands at 25 k-points): from 9 s (20 k-points) to 11 s (24 k-points) on 16 vCPUs (AMD EPYC), summing to 30 s.", "Together these used 42 vCPU-minutes."]}}